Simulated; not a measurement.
{"formula": "SrAg2In2", "space_group": "I4/mmm", "property": "Bader charges", "method": {"name": "r²SCAN, with Bader's analysis of the density", "program": "our DFT code", "known_error": "In our tests on over 100 crystals, our DFT code's and VASP's mean charges of an element differed by 0.01 e in the median, and by about 0.3 e at most, in perchlorates, where our DFT code's match a calculation with all the electrons."}, "notes": ["A Bader charge is not an oxidation state: in a salt it's usually smaller, and in an alloy it also counts how the atoms share the space.", "Our own script averages the atoms' charges, and gives any maximum of the density on a bond between two like atoms of a non-metal or metalloid to those atoms.", "Electrons between the atoms, as in an electride, count as an atom's unless the density has a maximum there."], "caution": "The crystal's structure or ground state is in some doubt; see the notes after the results.", "structure": {"cell": {"a": 4.945, "c": 10.6}, "sites": [["Sr", "2a", 0, 0, 0], ["Ag", "4d", 0, 0.5, 0.25], ["In", "4e", 0, 0, 0.3668]], "relaxed_in": "r²SCAN", "starting_structure": "a calculated one from the Open Quantum Materials Database"}, "values": {"mean_charges_e": {"Sr": 1.44, "Ag": -0.6, "In": -0.13}, "mean_basin_volumes_Å3": {"Sr": 21.7, "Ag": 26.3, "In": 27.7}}, "ground_state": {"method": "r²SCAN", "program": "our DFT code", "energy_above_hull_meV_per_atom": 55, "magnetic_order": "none"}, "notes_on_the_results": {"notes": ["The remaining notes are on the crystal's structure and ground state.", "Another structure of this formula, one built by analogy with a form of SrAu₂In₂, in space group Pnma, lies 30 meV per atom below the crystal."]}, "run_times": {"this_property": ["Our DFT code, r²SCAN single point with Bader charges (5 atoms, 800 k-points): 14 s on 4 vCPUs (Intel Xeon)."]}}